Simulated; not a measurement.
{"formula": "Ba2Sr2Bi2O", "space_group": "I4/mmm", "property": "phonon spectrum", "method": {"name": "harmonic phonons by finite displacements in r²SCAN+rVV10", "program": "The DFT code for the forces and phonopy 4.13 for the interpolation, with our own scripts for the force constants and sums", "known_error": "In our tests of r²SCAN on insulators without moments, the highest optical frequency at Γ, without any longitudinal shift, was typically 1.3% from the measured one (91 crystals) and the entropy at 298 K 1.2% (62), with nine in ten within about 6 and 4%, but one soft polar mode was 30% too low."}, "notes": ["The force constants are from frozen waves at 4 distinct wavevectors, on a superlattice that is at least 10 Å across.", "The LO–TO splitting is from Born charges and ε∞ found by perturbation theory with r²SCAN.", "The optical frequencies at Γ are without the shift of the longitudinal modes.", "The sums over the modes are given whether or not the crystal survives to each temperature, and leave out anharmonicity and thermal expansion.", "An instability between the calculated wavevectors could be missed, as could a weak one to a uniform strain.", "The Debye temperature is that of a Debye spectrum with the same mean frequency, and can lie far from the usual one, which rests on the sound waves.", "The dispersion's lines are in the reciprocal axes of the conventional cell, and run from Γ up to the wave that doubles the primitive cell. A point with * is interpolated, which is least sure for the lowest branches, and can make a real mode imaginary. At ζ = 0 the longitudinal modes have their shift for that direction.", "Wavevectors q are in the reciprocal axes of the conventional cell.", "The vibrations are calculated without spin–orbit coupling, which can shift them with such heavy atoms.", "The remaining notes are on the crystal's structure and ground state.", "The ground state's two gaps alone don't show whether spin–orbit coupling has inverted the bands.", "Without spin–orbit coupling, the gap in r²SCAN+rVV10 of a compound of Pb, Bi or Po can be far wider than the real one, as it is in PbTe and Bi₂Te₃.", "With spin–orbit coupling a gap in r²SCAN+rVV10 is usually too narrow, unless the bands are inverted, so it needn't be nearer the real one than the gap without."], "values": {"has_imaginary_modes": false, "highest_frequency_cm-1": 346, "optical_frequencies_at_gamma_cm-1": [48, 50, 50, 76, 76, 81, 85, 86, 86, 87, 87, 94, 101, 150, 150, 217, 248, 248], "highest_longitudinal_frequency_at_gamma_cm-1": 284, "frequencies_at_zone_boundary_cm-1": {"q = (0, 0, 1)": [23, 23, 44, 44, 53, 59, 80, 81, 81, 83, 83, 86, 86, 94, 96, 107, 150, 150, 246, 248, 248], "q = (1/2, 0, 1/2)": [37, 54, 61, 62, 63, 67, 67, 70, 71, 79, 87, 94, 103, 118, 124, 124, 128, 157, 180, 252, 346], "q = (1/2, 1/2, 0)": [55, 56, 56, 58, 64, 65, 67, 69, 72, 74, 78, 85, 85, 92, 116, 118, 163, 179, 195, 334, 335]}, "dispersion_cm-1": {"(ζ, 0, 0)": {"ζ = 0": [0, 0, 0, 48, 50, 50, 76, 79, 81, 85, 86, 87, 87, 94, 101, 105, 150, 151, 217, 248, 284], "ζ = 1/4*": [31, 35, 38, 53, 56, 69, 72, 74, 75, 79, 83, 96, 96, 102, 110, 117, 142, 153, 200, 250, 317], "ζ = 1/2*": [36, 57, 58, 62, 62, 67, 67, 71, 72, 79, 85, 96, 103, 119, 124, 124, 128, 157, 180, 252, 346], "ζ = 3/4*": [38, 43, 45, 50, 53, 65, 68, 77, 78, 79, 84, 93, 96, 101, 112, 115, 143, 153, 207, 250, 309], "ζ = 1": [23, 23, 44, 44, 53, 59, 80, 81, 81, 83, 83, 86, 86, 94, 96, 107, 150, 150, 246, 248, 248]}, "(ζ, ζ, 0)": {"ζ = 0": [0, 0, 0, 48, 50, 50, 76, 79, 81, 85, 86, 87, 87, 94, 101, 105, 150, 151, 217, 248, 284], "ζ = 1/8*": [22, 23, 38, 42, 53, 66, 73, 77, 78, 81, 84, 86, 93, 102, 103, 113, 142, 156, 208, 261, 294], "ζ = 1/4*": [40, 41, 46, 59, 65, 70, 73, 75, 76, 76, 79, 86, 90, 111, 111, 122, 138, 170, 191, 292, 313], "ζ = 3/8*": [50, 52, 59, 60, 63, 64, 70, 71, 74, 77, 78, 85, 90, 97, 116, 116, 157, 181, 187, 322, 329], "ζ = 1/2": [55, 56, 56, 58, 64, 65, 67, 69, 72, 74, 78, 85, 85, 92, 116, 118, 163, 179, 195, 334, 335]}, "(0, 0, ζ)": {"ζ = 0": [0, 0, 0, 50, 50, 76, 76, 81, 85, 86, 86, 87, 87, 90, 94, 109, 150, 150, 248, 248, 251], "ζ = 1/4*": [8, 8, 15, 49, 49, 76, 76, 79, 84, 86, 86, 87, 87, 91, 94, 109, 150, 150, 248, 248, 250], "ζ = 1/2*": [16, 16, 30, 47, 47, 73, 78, 78, 82, 85, 85, 86, 86, 93, 94, 108, 150, 150, 248, 248, 248], "ζ = 3/4*": [21, 21, 44, 45, 45, 66, 80, 80, 80, 84, 84, 86, 86, 94, 95, 108, 150, 150, 246, 248, 248], "ζ = 1": [23, 23, 44, 44, 53, 59, 80, 81, 81, 83, 83, 86, 86, 94, 96, 107, 150, 150, 246, 248, 248]}}, "density_of_states": {"bin_width_cm-1": 20, "percent_of_modes": [0, 4, 15, 27, 16, 11, 5, 4, 3, 4, 1, 0, 2, 2, 1, 2, 3, 1]}, "mean_frequency_cm-1": 110, "mean_frequency_by_element_cm-1": {"Ba": 75, "Sr": 118, "Bi": 68, "O": 251}, "debye_temperature_of_the_mean_frequency_K": 212, "widest_gap_cm-1": 0, "zero_point_energy_meV_per_atom": 20.5, "vibrational_free_energy_meV_per_atom": {"50 K": 19, "100 K": 11, "200 K": -19, "298 K": -60, "600 K": -232, "1000 K": -519}, "vibrational_entropy_J_per_K_mol_atoms": {"50 K": 8.9, "100 K": 20.7, "200 K": 35.8, "298 K": 45.3, "600 K": 62.5, "1000 K": 75.1}, "isochoric_heat_capacity_J_per_K_mol_atoms": {"50 K": 13.6, "100 K": 20.0, "200 K": 23.3, "298 K": 24.1, "600 K": 24.7, "1000 K": 24.9}, "isochoric_specific_heat_at_298_K_J_per_g_K": 0.191, "mean_on_site_force_constant_N_per_m": {"Ba": 52, "Sr": 79, "Bi": 63, "O": 65}, "rms_displacement_along_one_axis_at_298_K_Å": {"Ba": 0.117, "Sr": 0.101, "Bi": 0.101, "O": 0.143}, "rms_displacement_along_one_axis_at_0_K_Å": {"Ba": 0.043, "Sr": 0.044, "Bi": 0.036, "O": 0.073}, "rms_displacement_by_axis_at_298_K_Å": {"Ba": {"c": 0.131, "perpendicular to c": 0.11}, "Sr": {"c": 0.11, "perpendicular to c": 0.096}, "Bi": {"c": 0.099, "perpendicular to c": 0.103}, "O": {"c": 0.209, "perpendicular to c": 0.093}}}, "structure": {"cell": {"a": 5.103, "c": 18.11}, "sites": [["Ba", "4e", 0, 0, 0.1662], ["Sr", "4c", 0, 0.5, 0], ["Bi", "4e", 0, 0, 0.3664], ["O", "2a", 0, 0, 0]], "relaxed_in": "r²SCAN+rVV10", "starting_structure": "a calculated one, made by putting other elements into a structure from the Materials Project or the Crystallography Open Database and relaxing it with the learned potential PET-OMat"}, "ground_state": {"method": "r²SCAN+rVV10", "program": "dft", "energy_above_hull_meV_per_atom": 0, "magnetic_order": "none"}, "notes_on_the_results": {"notes": ["The zone's boundary is listed only where a wave doubles the cell. The softest mode there has 53% of its kinetic energy on Bi, 23% on Ba and 22% on Sr, and moves the atoms mostly perpendicular to c.", "The spectrum has no gap wider than 6 cm⁻¹."]}, "run_times": {"this_property": ["r²SCAN+rVV10 single point (7 atoms, 256 k-points): 17 s on 4 vCPUs (AMD EPYC).", "r²SCAN+rVV10 single point, 24 runs: from 15 s (7 atoms, 256 k-points) to 39 s (14 atoms, 128 k-points) on 16 vCPUs (AMD EPYC), summing to 11 min.", "r²SCAN DFPT permittivity and Born charges with their ground state (7 atoms, 200 k-points, further k-points of its own for the field's response): 29 s on 16 vCPUs (AMD EPYC).", "phonopy, phonon spectrum and thermal properties from given force constants (7 atoms): 2 s on 4 vCPUs (Intel Xeon).", "phonopy, phonon density of states from given force constants (7 atoms): 1 s on 4 vCPUs (Intel Xeon).", "phonopy, phonon dispersion from given force constants (7 atoms): 1 s on 4 vCPUs (Intel Xeon).", "Together these used 3.1 vCPU-hours."]}}